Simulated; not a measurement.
{"material": "amorphous Zr₅₀Hf₂₇La₂₃ oxide", "nominal_atomic_percent": {"Hf": 9.36, "La": 7.97, "O": 65.34, "Zr": 17.33}, "how_its_cells_were_made": "The learned potential PET-MAD-S 1.6 cooled 6 melts of about 100 atoms (starting temperature 4200 to 4500 K) at 92 to 99 K/ps, with its pressure corrected to DFT's, to 45% of their starting temperature, and then to 300 K in a few ps. VASP, in r²SCAN+rVV10 without spin, then relaxed each glass's atoms and volume at 0 K. Springs kept the hot anions from pairing. So fast a quench leaves more disorder than a real glass has, and the composition may really crystallise or unmix.", "cell": "Number 1 of 6. One cell's values scatter about the glass's.", "atoms_in_the_cell": {"Hf": 9, "La": 8, "O": 64, "Zr": 17}, "structure": {"method": "A learned potential's quench, last relaxed in r²SCAN+rVV10 by our DFT code.", "cubic_cell_side_angstrom": 10.94, "positions_angstrom": {"Hf": [[7.65, 10.06, 10.34], [7.53, 4.33, 2.63], [1.24, 5.06, 5.57], [7.11, 2.52, 8.43], [4.45, 10.24, 3.94], [3.73, 4.42, 2.72], [6.27, 10.38, 7.47], [10.08, 7.08, 3.95], [1.85, 1.93, 5.49]], "La": [[2.19, 7.5, 2.15], [4.63, 7.06, 5.35], [0.06, 3.72, 2.52], [4.09, 4.42, 7.83], [8.18, 5.02, 6.19], [10.35, 7.47, 7.67], [5.45, 2.25, 5.01], [8.7, 5.45, 10.44]], "O": [[0.88, 9.08, 3.63], [3.17, 10.52, 9.86], [5.8, 9.37, 9.6], [6.84, 3.15, 6.61], [3.33, 2.55, 9.54], [8.55, 8.33, 3.22], [9.08, 4.04, 1.32], [3.68, 2.3, 6.5], [0.41, 4.24, 9.69], [0.65, 5.65, 3.75], [3.63, 6.32, 3.36], [0.87, 2.33, 0.61], [10.6, 1.17, 2.55], [8.32, 10.87, 3.72], [10.52, 5.1, 6.8], [7.31, 6.06, 1.68], [8.88, 5.36, 3.91], [8.37, 6.33, 8.17], [7.73, 0.63, 8.85], [0.55, 7.37, 5.53], [8.33, 8.31, 0.32], [4.22, 10.0, 7.56], [2.9, 0.74, 4.1], [4.85, 4.88, 1.0], [3.3, 9.93, 2.13], [6.05, 5.85, 6.83], [4.53, 7.14, 8.52], [3.26, 8.97, 5.0], [6.53, 6.46, 10.06], [9.84, 10.06, 9.89], [8.73, 3.69, 8.65], [8.54, 0.7, 0.55], [2.58, 3.63, 4.29], [1.72, 8.44, 7.62], [6.71, 2.8, 1.46], [10.66, 1.44, 9.15], [3.09, 8.02, 10.73], [5.48, 1.27, 7.98], [8.12, 2.52, 3.75], [5.07, 7.92, 1.18], [5.63, 10.85, 5.47], [2.93, 5.75, 6.31], [0.49, 0.32, 4.84], [9.7, 1.8, 6.76], [0.61, 10.12, 0.98], [0.07, 2.9, 4.74], [5.63, 4.26, 3.68], [8.09, 10.77, 6.31], [1.92, 0.4, 6.94], [6.64, 9.99, 1.28], [8.8, 7.59, 5.6], [1.47, 3.4, 6.96], [10.5, 9.67, 6.8], [3.21, 5.22, 9.78], [5.95, 3.63, 9.52], [5.51, 0.82, 3.02], [10.69, 7.32, 1.93], [3.45, 2.79, 1.42], [6.3, 8.54, 6.47], [7.96, 9.11, 8.41], [2.03, 5.01, 1.48], [10.58, 7.07, 10.01], [5.95, 8.68, 3.75], [5.43, 0.8, 0.04]], "Zr": [[7.68, 9.2, 4.94], [6.66, 7.36, 8.23], [10.7, 3.28, 8.11], [10.33, 8.47, 0.34], [2.08, 3.8, 10.75], [1.28, 10.87, 2.87], [3.46, 0.91, 8.19], [9.55, 1.31, 4.72], [5.06, 2.73, 0.24], [9.56, 0.03, 7.91], [6.98, 8.0, 1.95], [4.5, 9.92, 0.4], [10.55, 0.84, 0.22], [4.64, 6.44, 10.69], [3.25, 8.68, 8.76], [1.34, 9.4, 5.77], [7.32, 0.95, 2.22]]}}, "density": {"method": "The volume that VASP's r²SCAN+rVV10 gave after the learned potential's quench.", "known_error": "It was 4% from the measured density (root mean square) in 45 oxide glasses and dense films.", "g_per_cm3": 6.71}, "thermal_conductivity": {"method": "Calculated by the harmonic theory of Allen and Feldman, in r²SCAN+rVV10 without spin, by our plane-wave PAW DFT code. That relaxed the cell's atoms again at its volume, to 0.003 eV/Å, and found its force constants by perturbation theory, at 500 eV and Γ. They were interpolated to 4×4×4 wavevectors, with the long-ranged forces of the Born charges. A mode's diffusivity sums its couplings to the others by the heat flux, and we gave that sum's delta function a Gaussian's standard deviation of 1.1 meV, which is four spacings of the lower half of the modes. The modes have Bose–Einstein statistics, and the structure is frozen at every temperature. Anharmonicity, the long free paths of sound waves, any electrons' heat and a film's interfaces are left out.", "known_error": "It usually reads low, and it failed its check on films. For about 55 bulk oxide glasses at room temperature, it gave a median 0.8 of the measured value, and 0.65 to 1.1 for eight in ten. About a quarter of those were measured as diffusivities, which we multiplied by our own heat capacities. For 19 oxide and nitride films the median was 0.8 too, but that range was 0.5 to 1.6, and it predicted the changes between one laboratory's films no better than assuming none. In–Zn and In–Ga–Zn oxides read 0.45 to 0.75, and no oxide of Hf or Zr could be checked. Other temperatures are nearly unchecked, and the cold values can be much lower still, as Si₃N₄'s was at 100 K.", "cautions": ["Some of these results are doubtful; see the notes after them."], "at_300_k_w_per_m_k": 0.867, "along_x_y_and_z_at_300_k_w_per_m_k": [0.846, 0.839, 0.915], "by_temperature_w_per_m_k": {"100 K": 0.429, "150 K": 0.599, "200 K": 0.722, "250 K": 0.807, "300 K": 0.867, "400 K": 0.939, "500 K": 0.979, "600 K": 1.0}, "notes_on_the_results": {"cautions": ["In this cell, some interpolated modes away from Γ are imaginary, and are left out."]}}, "dielectric_response": {"method": "Perturbation theory in r²SCAN+rVV10 by our DFT code, on a shifted 2×2×2 mesh, with the ions' part from the harmonic modes at Γ. One soft mode can dominate that part in a cell.", "known_error": "These weren't themselves checked against measurements. In 356 oxide cells both constants were a median 2% above those of a method in VASP, whose static constant erred by about 25% against measured oxides. That one was 1.6 to 1.8 times too high for five of nine films with much La or Zr, and only 0.4 to 0.6 of the four highest measured constants, those of Nb₂O₅, SrTa₂O₆, LaLuO₃ and a bismuth borate.", "electronic_dielectric_constant": 4.5, "static_dielectric_constant": 24.9, "mean_born_charges_e": {"Hf": 5.0, "La": 4.31, "O": -2.58, "Zr": 5.06}}, "run_times": ["r²SCAN+rVV10 relaxation, perturbation theory with a field and Allen–Feldman sums in our DFT code (98 atoms): 624 s on 16 vCPUs (AMD EPYC)."]}